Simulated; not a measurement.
{"formula": "C16H15FN4O", "space_group": "P-1", "property": "refractive index and optical absorption", "method": {"name": "r²SCAN+rVV10 by independent particles, moved to HSE06's gap, without excitons, local fields, phonons or spin–orbit coupling", "program": "dft", "known_error": "In our tests on three crystals of molecules or rare-gas atoms the refractive index was 6 to 9% too high, partly because their relaxed cells are denser than the measured ones."}, "notes": ["Local fields, which are strong in a molecule or a molecular ion, would lower the index most along its bonds, and can halve the birefringence, though they hardly changed a carbonate's.", "The onsets rest on HSE06's gap, which is too narrow in such crystals, and leave out excitons, which lower a real edge and so take back much of that error, or reverse it. In our two tests, that gap lay 0.3 and 0.4 eV above the measured edge of absorption.", "Coordinates of k are in the reciprocal axes of the conventional cell.", "The remaining notes are on the crystal's structure and ground state.", "In a crystal of molecules, the gap in r²SCAN+rVV10 was typically 35 to 45% narrower than by G₀W₀ in our tests."], "structure": {"cell": {"a": 8.125, "b": 8.979, "c": 9.356, "alpha": 92.74, "beta": 80.17, "gamma": 76.78}, "sites": [["C", "2i", 0.0219, 0.3081, 0.399], ["C", "2i", 0.0305, 0.4398, 0.7552], ["C", "2i", 0.0447, 0.7892, 0.9472], ["C", "2i", 0.058, 0.1722, 0.4669], ["C", "2i", 0.0561, 0.7502, 0.0887], ["C", "2i", 0.1546, 0.6184, 0.6105], ["C", "2i", 0.1505, 0.8745, 0.8759], ["C", "2i", 0.1563, 0.3732, 0.3359], ["C", "2i", 0.1761, 0.7981, 0.159], ["C", "2i", 0.2257, 0.0994, 0.4725], ["C", "2i", 0.266, 0.9218, 0.9492], ["C", "2i", 0.2807, 0.8858, 0.0894], ["C", "2i", 0.3264, 0.2993, 0.3449], ["C", "2i", 0.3498, 0.4081, 0.6995], ["C", "2i", 0.3598, 0.1644, 0.411], ["C", "2i", 0.4061, 0.4519, 0.8401], ["H", "2i", 0.0489, 0.8739, 0.4862], ["H", "2i", 0.0513, 0.2449, 0.1058], ["H", "2i", 0.1409, 0.9065, 0.767], ["H", "2i", 0.1698, 0.3258, 0.8951], ["H", "2i", 0.186, 0.769, 0.2686], ["H", "2i", 0.2535, -0.0074, 0.5231], ["H", "2i", 0.2932, 0.4444, 0.0571], ["H", "2i", 0.3578, 0.2849, 0.6883], ["H", "2i", 0.3685, 0.9301, 0.1448], ["H", "2i", 0.3628, 0.5762, 0.8664], ["H", "2i", 0.4305, 0.3499, 0.2996], ["H", "2i", 0.4251, 0.2823, 0.9816], ["H", "2i", 0.4335, 0.4356, 0.606], ["H", "2i", 0.492, 0.1092, 0.4154], ["H", "2i", 0.453, 0.5774, 0.1808], ["O", "2i", 0.2806, 0.6642, 0.5566], ["N", "2i", 0.0647, 0.325, 0.8428], ["N", "2i", 0.1274, 0.5002, 0.2604], ["N", "2i", 0.1729, 0.4891, 0.6897], ["N", "2i", 0.3356, 0.3744, 0.9626], ["F", "2i", 0.3643, 0.0112, 0.883]], "relaxed_in": "r²SCAN+rVV10", "starting_structure": "a measured one from the Crystallography Open Database"}, "values": {"refractive_index_at_long_wavelengths": 1.84, "electronic_permittivity": 3.39, "refractive_index_at_589_nm": 1.91, "refractive_index_at_589_nm_by_polarisation": {"at 42° from c": 1.61, "at 8° from a": 1.97, "at 37° from b": 2.11}, "birefringence_at_long_wavelengths": 0.423, "birefringence_at_589_nm": 0.504, "abbe_number": 15, "onset_of_direct_absorption_at_1_per_μm_eV": 3.59, "onset_above_band_gap_eV": 0.11, "onset_of_direct_absorption_at_10_per_μm_eV": 3.91, "direct_absorption_at_589_nm_per_μm": 0, "efficiency_of_an_ideal_solar_cell_0.5_μm_thick_by_direct_absorption_percent": 0.9}, "ground_state": {"method": "r²SCAN+rVV10", "program": "dft", "energy_above_hull_meV_per_atom": 205, "magnetic_order": "none"}, "notes_on_the_results": {"notes": ["Every transition is moved up by 0.74 eV, which makes the least direct gap 3.53 eV, as in HSE06. The band gap in HSE06 is 3.48 eV, and without phonons nothing is absorbed between the two.", "The transition across r²SCAN+rVV10's least direct gap, at a point near k = (−0.24, 0.34, 0.38), is forbidden or nearly so: its Kane energy 2|p|²/m is under 0.01 eV. The first transition at that point whose mean Kane energy is 1 eV or more lies 0.67 eV higher.", "Some polarisation reaches 1 per μm at 3.55 eV, and each has done so by 4.16 eV. But they don't all reach it at once until 4.32 eV.", "Up to 11 eV, the mean ε₂, smoothed by 0.1 eV, has 6 peaks, of which the lowest in energy and the most prominent are 4.9 at 4.5 eV, 3.3 at 5.3 eV, 4.2 at 6.0 eV and 2.5 at 6.6 eV.", "The remaining notes are on the crystal's structure and ground state.", "Its volume ends 7% smaller than in the measured structure from which it began. The calculation leaves out thermal and zero-point expansion."]}, "run_times": {"this_property": ["HSE06 single point with band energies (74 atoms, 18 k-points, bands at 8 k-points): 46 s on 32 vCPUs (Intel Xeon).", "r²SCAN+rVV10 single point with independent-particle optics (74 atoms, 36 k-points, 279 bands, k·p interpolation between the k-points): 85 s on 16 vCPUs (Intel Xeon).", "r²SCAN+rVV10 single point with independent-particle optics (74 atoms, 36 k-points, 1 k-point for the optics, 100 empty bands): 79 s on 16 vCPUs (Intel Xeon).", "Together these used 68 vCPU-minutes."]}}